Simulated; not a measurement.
{"reaction": "Pb(OMe)4 → Pb(OMe)3 + OMe", "what": "Loss of OMe from tetramethoxolead as a radical, in the gas", "ligands": {"OMe": "methoxo"}, "about": "Each species is calculated as one uncharged molecule in vacuum, in its lowest form found, whatever its form in a real solid, liquid or vapour. Molecules are chosen to fill series, and some have never been made.", "series": ["Loss of OMe from M(OMe)4 as a radical, in the gas", "Loss of X from PbX4 as a radical, in the gas"], "method": {"program": "The DFT code, in Gaussian basis sets, with all electrons and scalar relativity (X2C).", "structures": "Shapes, conformers and spins were searched with the learned potential OrbMol-v2. The lowest few of each spin were then relaxed in PBE0-D3(BJ), which also gave the harmonic vibrations. That used x2c-TZVPPall on C and H, and the energies' basis on other atoms.", "energies": "Single points on those structures, each with a search for lower electronic states, in x2c-TZVPPall (quadruple zeta from K on) with added diffuse functions, and with no counterpoise correction. Open shells are unrestricted, and so is a singlet where that lowers it. Each species has the spin that is lowest in ωB97M-V, which is the main method. ωB97M(2) is a double hybrid.", "CCSD(T)": "On restricted Hartree–Fock orbitals, in x2c-TZVPPall, plus MP2's change on going to x2c-QZVPPall with added diffuse functions. Hf to Hg instead have cc-pwCVTZ-PP and cc-pwCVQZ-PP, with core potentials. The valence is correlated, with any shells just under it, and the rest is frozen. It isn't extrapolated to a complete basis. Where CCSD(T)'s reference wasn't Hartree–Fock's lowest determinant, both runs of MP2 kept that reference, by maximum overlap. ", "thermal_terms": "An ideal gas at 1 bar, of rigid rotors with PBE0-D3(BJ)'s unscaled harmonic vibrations. The entropy of modes under about 100 cm⁻¹ is damped by Grimme's formula. Only one conformer counts, so entropies and free energies of floppy molecules are rough. All the methods share these terms, and the spin–orbit shift.", "charges_and_bond_orders": "Intrinsic charges and spin populations come from the DFT code's own form of intrinsic atomic orbitals, and bond orders are Wiberg–Mayer indices in similar orbitals.", "spin_orbit_coupling": "Its shift is that of self-consistent two-component PBE0, in a triple-zeta basis with spin–orbit core potentials on heavy atoms. A light degenerate radical has its first-order lowering instead, and a free F, Cl or Br atom has its hydride's shift plus that lowering (an atom's from the DFT code's built-in PBE atom)."}, "check_against_measurements": "This reaction counts as unchecked, as the check had too few cases like it. On 36 measured main-group bond enthalpies (nearly all to H, halogens or alkyls, and none of them to Ga or In), ωB97M-V is off by a mean of 10 kJ/mol (3.1%), and passes the marks that were set beforehand.", "check_of_the_search": "Of 139 random reactions that were searched again, with 2.5 times the effort and other random starts, 0 of 263 species and 2 of 32 saddles came out over 4 kJ/mol lower. The largest fall in a barrier was 41 kJ/mol (13%). The reaction enthalpies moved by a mean of 0.1 kJ/mol (0.04%). That leaves out 1 whose repeat hadn't ended.", "doubts": ["Some of these results are doubtful; see the notes after them."], "products_less_reactants": {"enthalpy_at_298_K_kJ_per_mol": {"ωB97M-V": 171.1, "PBE0-D3(BJ)": 143.3, "r²SCAN-D4": 128.7, "ωB97M(2)": 186.2, "CCSD(T)": 188.1}, "agreement": "The 5 values agree on its sign. They span 59 kJ/mol, or 35% of ωB97M-V's.", "its_parts_kJ_per_mol": {"ωB97M-V electronic energy": 188.1, "spin–orbit shift": -1.1, "PBE0-D3(BJ) zero-point energy": -17.6, "heating to 298 K": 1.7}, "PBE0-D3(BJ)_entropy_at_298_K_J_per_mol_K": 172, "ωB97M-V_Gibbs_energy_at_1_bar_kJ_per_mol": {"298 K": 120, "500 K": 83, "700 K": 46}, "D3(BJ)_dispersion's_part_of_PBE0's_value_kJ_per_mol": 8.4}, "the_broken_bond_in_PBE0-D3(BJ)": {"ligand": "OMe", "distances_Å": {"Pb–O": 2.058}, "bond_order": 0.7, "relaxed_force_constant_N_per_m": 253, "ligand's_intrinsic_charge_e": -0.41, "ligand's_Bader_charge_e": -0.51, "electronic_energy_to_part_the_unrelaxed_fragments_kJ_per_mol": 193, "their_relaxation_afterwards_kJ_per_mol": {"the rest": -29, "the ligand": -6}}, "ceilings_on_the_rate": {"method": "A rough ceiling, as no path was searched: the equilibrium constant, times the rate at which the two products would rejoin if every collision of hard spheres 5 Å across did so, and at most kT/h. A barrier to rejoining, a change of spin or the need to line up makes the real rate lower, perhaps by powers of ten. It's the forward rate alone, in the high-pressure limit, so a small molecule at a reactor's pressure can be far slower, and a surface far faster. The rates aren't checked against measurements, and an error of 10 kJ/mol changes one 8-fold at 300 °C. The methods share their entropies, whose error can be tenfold too, and isn't in the spread.", "200 °C": {"log10_of_the_rate_per_s": {"ωB97M-V": 0.2, "PBE0-D3(BJ)": 3.3, "r²SCAN-D4": 4.9, "ωB97M(2)": -1.5, "CCSD(T)": -1.7}, "spread_across_methods_in_powers_of_ten": 6.6, "in_ωB97M-V": {"set_by": "the products' parting", "ΔH_kJ_per_mol": 170, "log10_of_the_prefactor_of_exp(−ΔH/RT)_per_s": 19.0}}, "300 °C": {"log10_of_the_rate_per_s": {"ωB97M-V": 3.5, "PBE0-D3(BJ)": 6.0, "r²SCAN-D4": 7.4, "ωB97M(2)": 2.1, "CCSD(T)": 2.0}, "spread_across_methods_in_powers_of_ten": 5.4, "in_ωB97M-V": {"set_by": "the products' parting", "ΔH_kJ_per_mol": 169, "log10_of_the_prefactor_of_exp(−ΔH/RT)_per_s": 18.9}}, "400 °C": {"log10_of_the_rate_per_s": {"ωB97M-V": 5.8, "PBE0-D3(BJ)": 8.0, "r²SCAN-D4": 9.1, "ωB97M(2)": 4.7, "CCSD(T)": 4.5}, "spread_across_methods_in_powers_of_ten": 4.6, "in_ωB97M-V": {"set_by": "the products' parting", "ΔH_kJ_per_mol": 168, "log10_of_the_prefactor_of_exp(−ΔH/RT)_per_s": 18.9}}}, "species": [{"species": "Pb(OMe)4", "name": "tetramethoxolead", "formula": "C4H12O4Pb", "spin": "singlet", "starts_relaxed": {"by the learned potential": 32, "by DFT, until clearly higher": 3}, "in_PBE0-D3(BJ)": {"bonds_to_the_centre": [{"ligand": "OMe", "count": 4, "distances_Å": {"Pb–O": 2.058}, "bond_order": 0.7, "relaxed_force_constant_N_per_m": 253, "ligand's_intrinsic_charge_e": -0.41}], "angles_degrees": {"O–Pb–O": [106, 107, 116]}, "centre's_charge_e": {"intrinsic": 1.66, "Bader": 2.05}, "dipole_moment_D": 0.03, "highest_filled_level_eV": -7.8, "orbital_gap_eV": 4.72, "zero_point_energy_kJ_per_mol": 432.0, "entropy_at_298_K_J_per_mol_K": 532, "strongest_harmonic_infrared_bands_[cm⁻¹,km/mol]": [[508, 209], [1075, 646], [3005, 323], [3071, 115], [3090, 59]], "atoms_Å": "Pb 0.000 0.000 0.000; C 2.776 -0.178 -1.076; O 1.912 -0.753 -0.118; H 3.762 -0.625 -0.922; H 2.872 0.906 -0.964; H 2.462 -0.396 -2.103; C -1.024 2.753 -0.522; O 0.158 2.040 -0.222; H -1.739 2.742 0.309; H -1.527 2.381 -1.420; H -0.730 3.791 -0.701; C -1.824 -1.956 -1.317; O -1.302 -0.651 -1.455; H -1.056 -2.728 -1.446; H -2.319 -2.115 -0.354; H -2.568 -2.085 -2.108; C 0.097 -0.645 2.911; O -0.770 -0.644 1.796; H 0.373 0.368 3.224; H 1.014 -1.216 2.733; H -0.445 -1.118 3.734"}}, {"species": "Pb(OMe)3", "name": "trimethoxolead", "formula": "C3H9O3Pb", "spin": "doublet", "⟨S²⟩_in_ωB97M-V": 0.771, "starts_relaxed": {"by the learned potential": 32, "by DFT, until clearly higher": 3}, "in_PBE0-D3(BJ)": {"bonds_to_the_centre": [{"ligand": "OMe", "count": 3, "distances_Å": {"Pb–O": 2.12}, "bond_order": 0.69, "relaxed_force_constant_N_per_m": 149, "ligand's_intrinsic_charge_e": -0.39}], "angles_degrees": {"O–Pb–O": [101]}, "centre's_charge_e": {"intrinsic": 1.16, "Bader": 1.48}, "centre's_intrinsic_spin_population": 0.2, "dipole_moment_D": 1.61, "highest_filled_level_eV": -7.12, "orbital_gap_eV": 2.53, "zero_point_energy_kJ_per_mol": 318.9, "entropy_at_298_K_J_per_mol_K": 471, "strongest_harmonic_infrared_bands_[cm⁻¹,km/mol]": [[1146, 128], [1450, 117], [1492, 134], [2986, 294], [3045, 113]], "atoms_Å": "Pb 0.000 0.000 0.000; C -1.844 2.412 -0.459; O -0.543 1.938 -0.665; H -2.007 2.749 0.573; H -2.614 1.674 -0.713; H -1.982 3.286 -1.107; C 2.224 0.300 -2.096; O 1.318 -0.613 -1.543; H 2.594 -0.131 -3.034; H 1.770 1.271 -2.323; H 3.097 0.463 -1.452; C -1.638 -2.428 -0.922; O -1.745 -1.105 -0.479; H -1.459 -3.130 -0.098; H -2.599 -2.703 -1.373; H -0.856 -2.567 -1.677"}}, {"species": "OMe", "name": "methoxyl radical", "formula": "CH3O", "smiles": "C[O]", "spin": "doublet", "⟨S²⟩_in_ωB97M-V": 0.754}], "notes_on_the_results": {"doubts": ["The DFT code warned of Pb(OMe)3 in CCSD(T) (reference not lowest), so that method's value is less sure."]}, "run_times": ["search over shapes, conformers and spins, with the learned potential OrbMol-v2, 3 runs (5 to 21 atoms): 16 to 237 s each on 4 vCPUs (AMD EPYC).", "PBE0-D3(BJ) relaxations and vibrations, in the DFT code, 2 runs (16 to 21 atoms): 519 to 877 s each on 8 vCPUs (AMD EPYC).", "single points in four functionals, with PBE0's charges and bond orders, in the DFT code, 2 runs (16 to 21 atoms): 123 to 410 s each on 8 vCPUs (AMD EPYC, Intel Xeon).", "PBE0-D3(BJ) relaxations and vibrations, in the DFT code (5 atoms): 26 s on 4 vCPUs (AMD EPYC).", "single points in four functionals, with PBE0's charges and bond orders, in the DFT code (5 atoms): 17 s on 4 vCPUs (AMD EPYC).", "PBE0 single points without and with spin–orbit coupling, in the DFT code, 2 runs (16 to 21 atoms): 21 to 99 s each on 8 vCPUs (AMD EPYC).", "CCSD(T) in a triple-zeta basis, and MP2 in a quadruple-zeta one, in the DFT code (21 atoms): 25 s on one H200.", "CCSD(T) in a triple-zeta basis, and MP2 in a quadruple-zeta one, in the DFT code, in which at least one calculation stopped for want of memory, 2 runs (16 atoms): 413 to 724 s each on 16 vCPUs (AMD EPYC).", "CCSD(T) in a triple-zeta basis, and MP2 in a quadruple-zeta one, in the DFT code, 2 runs (16 atoms): 1,651 to 3,242 s each on 32 vCPUs (AMD EPYC, Intel Xeon).", "PBE0 single points without and with spin–orbit coupling, in the DFT code (5 atoms): 7 s on 4 vCPUs (AMD EPYC).", "CCSD(T) in a triple-zeta basis, and MP2 in a quadruple-zeta one, in the DFT code (5 atoms): 16 s on 4 vCPUs (AMD EPYC).", "PBE0-D3(BJ) single points of the two unrelaxed fragments, in the DFT code (16 atoms): 14 s on 8 vCPUs (AMD EPYC)."]}